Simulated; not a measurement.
{"formula": "Hg2CdS3", "space_group": "Cc", "property": "infrared spectrum", "method": {"name": "r²SCAN+rVV10, from the harmonic vibrations at Γ and the Born charges, with the response to a field in r²SCAN", "program": "dft", "known_error": "In our tests of r²SCAN on 200 measured infrared and Raman lines of 41 crystals, half of the frequencies were within 1.6% and nine in ten within 7%, soft ones worst, but no intensity was compared with a measurement."}, "notes": ["By symmetry, the optical modes are 16A′ + 17A″, seen in both Raman and infrared spectra.", "Only a few kinds of bond are examined in naming a mode's motion, so it may also stretch others.", "The lines are at their harmonic, transverse frequencies. Stability away from Γ wasn't calculated. Intensities are areas, averaged over directions and for a mole of the formula as it's written. A relative one has the largest as 100. Brackets give the direction of the field that is absorbed. Only the main shares of the kinetic energy are given.", "The values leave out spin–orbit coupling."], "caution": "Some of these results are doubtful; see the notes after them.", "structure": {"cell": {"a": 7.2, "b": 12.468, "c": 7.207, "beta": 109.52}, "sites": [["Hg", "4a", 0.0004, 0.0831, -0.0008], ["Hg", "4a", 0, 0.2507, 0.5], ["Cd", "4a", 0.4993, 0.0834, 0.4988], ["S", "4a", 0.3727, 0.4163, 0.1234], ["S", "4a", 0.3766, 0.0818, 0.1264], ["S", "4a", 0.3762, 0.249, 0.624]], "relaxed_in": "r²SCAN+rVV10", "starting_structure": "a calculated one from the Alexandria database"}, "values": {"infrared_active_lines": 33, "strongest_line_cm-1": 190, "its_intensity_km_per_mol": 716, "total_intensity_km_per_mol": 2264, "highest_polar_longitudinal_frequency_cm-1": 296, "lines": [{"frequency_cm-1": 19, "symmetry": "A″ (∥ b)", "relative_intensity": 0, "raman_active": true, "kinetic_energy": "Hg 90%"}, {"frequency_cm-1": 21, "symmetry": "A′ (⊥ b)", "relative_intensity": 0, "raman_active": true, "kinetic_energy": "Hg 84%"}, {"frequency_cm-1": 22, "symmetry": "A′ (⊥ b)", "relative_intensity": 0, "raman_active": true, "kinetic_energy": "Hg 89%"}, {"frequency_cm-1": 26, "symmetry": "A″ (∥ b)", "relative_intensity": 0, "raman_active": true, "kinetic_energy": "Hg 88%"}, {"frequency_cm-1": 32, "symmetry": "A″ (∥ b)", "relative_intensity": 0, "raman_active": true, "kinetic_energy": "Hg 69%, Cd 23%"}, {"frequency_cm-1": 33, "symmetry": "A′ (⊥ b)", "relative_intensity": 0, "raman_active": true, "kinetic_energy": "Hg 60%, Cd 31%"}, {"frequency_cm-1": 40, "symmetry": "A′ (⊥ b)", "relative_intensity": 0, "raman_active": true, "kinetic_energy": "Hg 71%, Cd 22%"}, {"frequency_cm-1": 43, "symmetry": "A″ (∥ b)", "relative_intensity": 0, "raman_active": true, "kinetic_energy": "Hg 61%, Cd 31%"}, {"frequency_cm-1": 47, "symmetry": "A″ (∥ b)", "relative_intensity": 1, "raman_active": true, "kinetic_energy": "Hg 51%, Cd 40%"}, {"frequency_cm-1": 52, "symmetry": "A′ (⊥ b)", "relative_intensity": 0, "raman_active": true, "kinetic_energy": "Cd 58%, Hg 32%"}, {"frequency_cm-1": 98, "symmetry": "A″ (∥ b)", "relative_intensity": 0, "raman_active": true, "kinetic_energy": "Hg 71%, Cd 25%"}, {"frequency_cm-1": 103, "symmetry": "A′ (⊥ b)", "relative_intensity": 2, "raman_active": true, "kinetic_energy": "Hg 58%, Cd 38%"}, {"frequency_cm-1": 104, "symmetry": "A″ (∥ b)", "relative_intensity": 0, "raman_active": true, "kinetic_energy": "Hg 54%, Cd 42%"}, {"frequency_cm-1": 108, "symmetry": "A′ (⊥ b)", "relative_intensity": 0, "raman_active": true, "kinetic_energy": "Cd 52%, Hg 44%"}, {"frequency_cm-1": 118, "symmetry": "A″ (∥ b)", "relative_intensity": 0, "raman_active": true, "kinetic_energy": "Cd 70%, Hg 25%"}, {"frequency_cm-1": 190, "symmetry": "A′ (⊥ b)", "relative_intensity": 100, "raman_active": true, "kinetic_energy": "S 84%", "motion": "stretches Hg–S"}, {"frequency_cm-1": 192, "symmetry": "A″ (∥ b)", "relative_intensity": 100, "raman_active": true, "kinetic_energy": "S 82%", "motion": "stretches Hg–S"}, {"frequency_cm-1": 193, "symmetry": "A′ (⊥ b)", "relative_intensity": 100, "raman_active": true, "kinetic_energy": "S 81%", "motion": "stretches Hg–S"}, {"frequency_cm-1": 228, "symmetry": "A″ (∥ b)", "relative_intensity": 0, "raman_active": true, "kinetic_energy": "S 90%", "motion": "stretches Hg–S"}, {"frequency_cm-1": 229, "symmetry": "A′ (⊥ b)", "relative_intensity": 0, "raman_active": true, "kinetic_energy": "S 89%", "motion": "stretches Hg–S"}, {"frequency_cm-1": 245, "symmetry": "A′ (⊥ b)", "relative_intensity": 1, "raman_active": true, "kinetic_energy": "S 93%", "motion": "stretches Hg–S"}, {"frequency_cm-1": 251, "symmetry": "A″ (∥ b)", "relative_intensity": 0, "raman_active": true, "kinetic_energy": "S 92%", "motion": "stretches Hg–S"}, {"frequency_cm-1": 259, "symmetry": "A″ (∥ b)", "relative_intensity": 0, "raman_active": true, "kinetic_energy": "S 89%", "motion": "stretches Cd–S and Hg–S"}, {"frequency_cm-1": 261, "symmetry": "A′ (⊥ b)", "relative_intensity": 2, "raman_active": true, "kinetic_energy": "S 93%", "motion": "stretches Hg–S and Cd–S"}, {"frequency_cm-1": 266, "symmetry": "A″ (∥ b)", "relative_intensity": 0, "raman_active": true, "kinetic_energy": "S 97%", "motion": "stretches Hg–S"}, {"frequency_cm-1": 270, "symmetry": "A′ (⊥ b)", "relative_intensity": 1, "raman_active": true, "kinetic_energy": "S 96%", "motion": "stretches Hg–S"}, {"frequency_cm-1": 275, "symmetry": "A″ (∥ b)", "relative_intensity": 0, "raman_active": true, "kinetic_energy": "S 98%"}, {"frequency_cm-1": 275, "symmetry": "A′ (⊥ b)", "relative_intensity": 0, "raman_active": true, "kinetic_energy": "S 96%", "motion": "stretches Cd–S and Hg–S"}, {"frequency_cm-1": 287, "symmetry": "A″ (∥ b)", "relative_intensity": 0, "raman_active": true, "kinetic_energy": "S 94%", "motion": "stretches Hg–S"}, {"frequency_cm-1": 288, "symmetry": "A′ (⊥ b)", "relative_intensity": 0, "raman_active": true, "kinetic_energy": "S 93%", "motion": "stretches Cd–S and Hg–S"}, {"frequency_cm-1": 289, "symmetry": "A′ (⊥ b)", "relative_intensity": 0, "raman_active": true, "kinetic_energy": "S 94%", "motion": "stretches Cd–S and Hg–S"}, {"frequency_cm-1": 289, "symmetry": "A″ (∥ b)", "relative_intensity": 0, "raman_active": true, "kinetic_energy": "S 93%", "motion": "stretches Hg–S and Cd–S"}, {"frequency_cm-1": 296, "symmetry": "A″ (∥ b)", "relative_intensity": 0, "raman_active": true, "kinetic_energy": "S 98%", "motion": "stretches Hg–S and Cd–S"}]}, "ground_state": {"method": "r²SCAN+rVV10", "program": "dft", "energy_above_hull_meV_per_atom": 32, "magnetic_order": "none"}, "notes_on_the_results": {"notes": ["The second strongest line, at 193 cm⁻¹, is 100% as strong as the strongest, so a small error could make them change places.", "The Born charges, as means over directions and each element's atoms, are 2.79 for Hg, 2.32 for Cd and −2.63 for S.", "The lowest vibration at Γ, at 19 cm⁻¹, is too near zero to tell whether the crystal would distort.", "The remaining notes are on the crystal's structure and ground state.", "In r²SCAN+rVV10, a gap as narrow as this crystal's is often half the real one, or less."]}, "run_times": {"this_property": ["r²SCAN+rVV10 finite-difference Γ-point phonons with their ground state (12 atoms, 135 k-points): 4.9 min on 16 vCPUs (AMD EPYC).", "r²SCAN DFPT permittivity and Born charges with their ground state (12 atoms, 135 k-points, further k-points of its own for the field's response): 2.2 min on 16 vCPUs (AMD EPYC).", "Together these used 1.9 vCPU-hours."]}}